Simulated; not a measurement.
{"formula": "SrCaCuS3", "space_group": "Cmcm", "property": "orbital make-up of the electronic states", "method": {"name": "r²SCAN, with Löwdin's projections of the states", "program": "our DFT code", "known_error": "In our tests on 61 crystals, our DFT code and VASP agreed within 0.05 eV on a centre and 1 point on a share nine times in ten, but another choice of orbitals often changes a share by 10 to 60% of itself, and typically moves a centre by 0.1 eV, or by 0.3 for an early metal's d and 0.7 for a metal's p."}, "notes": ["Our DFT code projects the states on free atoms' orbitals, made orthogonal by Löwdin's method, and our own script averages over energy, so counts and shares are approximate.", "A shell's centre is the mean energy of the middle 80% of its filled states, over all its element's atoms, and its marks are the means around their 10% and 90% points. Its count includes its share of the bonds, so a formally empty shell has one too.", "Energies are from the Fermi level, and states are counted down to −12 eV, or −17 for S 3p. A shell may have gaps between its marks, so its centre is a mean and needn't be a level. Weight in a distant band can pull a mark far out, and the centre too.", "Densities of states are of both spins, and are converged to about 5%, except beside narrow peaks and in dips. Those at the Fermi level are averaged over about 0.1 eV, so beside a steep edge they take in its tail.", "The rest of the states lies in shells that aren't named, such as most elements' outer s, or in no orbital, as between the atoms. Most metals' empty p shells aren't projected on, so their neighbours' counts and shares take in part of that weight.", "The empty d shells of Sr and Ca are projected on for the shares, and not for the counts.", "The d shells of Sr and Ca are wide enough to take in part of the neighbours' states, so their weight at the Fermi level can be too high.", "The remaining notes are on the crystal's structure and ground state.", "r²SCAN can give a metal moments that are too large, or that the real one lacks, and can choose the wrong order."], "caution": "The crystal's structure or ground state is in some doubt; see the notes after the results.", "structure": {"cell": {"a": 3.978, "b": 13.066, "c": 10.45}, "sites": [["Sr", "4c", 0, 0.2501, 0.25], ["Ca", "4a", 0, 0, 0], ["Cu", "4c", 0, 0.5232, 0.25], ["S", "4c", 0, 0.9243, 0.25], ["S", "8f", 0, 0.3631, 0.5846]], "relaxed_in": "r²SCAN", "starting_structure": "a calculated one from the Alexandria database"}, "values": {"filled_shells": {"Cu 3d": {"electrons_per_atom": 9.6, "centre_eV": -2.47, "lower_mark_eV": -3.6, "upper_mark_eV": -0.7}, "S 3p": {"electrons_per_atom": 5.2, "centre_eV": -2.17, "lower_mark_eV": -3.9, "upper_mark_eV": -0.6}}, "states_at_the_fermi_level_per_eV_per_atom": 0.38, "mean_states_per_eV_per_atom_in_ranges_from_the_fermi_level": {"−1.5 to 0 eV": 0.92, "−0.3 to 0 eV": 0.57, "0 to 0.3 eV": 0.47, "0 to 1.5 eV": 0.11}, "shares_at_the_fermi_level_percent": {"S 3p": 63, "Cu 3d": 30, "Ca 3d": 3, "Sr 4d": 2, "the rest": 2}, "states_at_the_fermi_level_per_eV_per_atom_of_its_element": {"Sr 4d": 0.055, "Ca 3d": 0.063, "Cu 3d": 0.69, "S 3p": 0.48}}, "ground_state": {"method": "r²SCAN", "program": "our DFT code", "energy_above_hull_meV_per_atom": 108, "magnetic_order": "antiferromagnetic", "kind_of_order_is_decided_in_this_method": false}, "notes_on_the_results": {"notes": ["Within 1.5 eV of the Fermi level the density of states, per eV and atom and averaged over about 0.1 eV, is highest (1.27) at −1.15 eV. Within 1.5 eV of the Fermi level it is lowest (0.000) at the upper end of that range.", "The remaining notes are on the crystal's structure and ground state.", "The magnetic order is undecided, since the lowest states are too close to rank with confidence.", "In its magnetic order, a distortion strains the crystal by up to 0.4% and shifts atoms by up to 0.02 Å, which is averaged out in the structure that is given."]}, "run_times": {"this_property": ["Our DFT code, r²SCAN single point with density of states, 2 runs (24 atoms, 243 k-points, 1,156-point k-mesh for the density of states, spin-polarised): 3.3 to 3.6 min each on 16 vCPUs (AMD EPYC).", "Of these, the runs added for the analysis of the shells (methods run: r²SCAN) used 53 vCPU-minutes.", "Of these, the runs added for the analysis of the Fermi level (methods run: r²SCAN) used 57 vCPU-minutes.", "A calculation may also rest on runs that weren't added for it."]}}